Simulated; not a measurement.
{"formula": "LaMgPtZn2", "space_group": "Imm2", "property": "Bader charges", "method": {"name": "r²SCAN, with Bader's analysis of the density", "program": "our DFT code", "known_error": "In our tests on over 100 crystals, our DFT code's and VASP's mean charges of an element differed by 0.01 e in the median, and by about 0.3 e at most, in perchlorates, where our DFT code's match a calculation with all the electrons."}, "notes": ["Sites are numbered by element in the order of the structure's list, and are given only where an element's atoms differ by 0.05 e or more.", "A Bader charge is not an oxidation state: in a salt it's usually smaller, and in an alloy it also counts how the atoms share the space.", "Our own script averages the atoms' charges, and gives any maximum of the density on a bond between two like atoms of a non-metal or metalloid to those atoms.", "Electrons between the atoms, as in an electride, count as an atom's unless the density has a maximum there.", "The values leave out spin–orbit coupling."], "structure": {"cell": {"a": 4.05, "b": 4.139, "c": 12.227}, "sites": [["La", "2a", 0, 0, 0], ["Mg", "2b", 0, 0.5, 0.2389], ["Pt", "2a", 0, 0, 0.5942], ["Zn", "2a", 0, 0, 0.382], ["Zn", "2b", 0, 0.5, 0.7409]], "relaxed_in": "r²SCAN", "starting_structure": "a calculated one from the Alexandria database"}, "values": {"mean_charges_e": {"La": 1.54, "Mg": 1.5, "Pt": -1.85, "Zn": -0.59}, "charges_of_unlike_sites_e": {"Zn1": -0.86, "Zn2": -0.33}, "mean_basin_volumes_Å3": {"La": 22.4, "Mg": 6.8, "Pt": 29.5, "Zn": 21.9}}, "ground_state": {"method": "r²SCAN", "program": "our DFT code", "energy_above_hull_meV_per_atom": 43, "magnetic_order": "none"}, "run_times": {"this_property": ["Our DFT code, r²SCAN single point with Bader charges (5 atoms, 864 k-points): 33 s on 4 vCPUs (AMD EPYC)."]}}